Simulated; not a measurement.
{"material": "amorphous As₄₅Se₅₅", "family": "infrared chalcogenide glasses", "design": {"base": "As", "second": "Se", "second_percent": 55, "third": null, "third_percent": 0, "fourth": null, "fourth_percent": 0}, "nominal_atomic_percent": {"As": 45.0, "Se": 55.0}, "method": "One cell of this glass, which learned potentials quenched from the melt and DFT then relaxed. One cell's values scatter about the glass's. The melts were cooled under a load, which was chosen to bring six trial glasses near their measured densities. So fast a quench leaves more disorder than a real glass has, and the composition may really crystallise or unmix. VASP then calculated the cells in r²SCAN+rVV10 at one k-point, without spin. A cell counts as relaxed if no force is over 0.15 eV/Å. A learned potential proposes how the ions follow a strain or a field, and directions in which it slides are pinned. That can leave one cell's modulus a fifth too high. The moduli are Voigt's averages, an upper bound. Neighbours are counted within 0.4 Å of the sum of their covalent radii but not across four-membered rings, and their means are over the atoms. The mean bond length averages each kind of bond's median. The formation energy is from the elements' crystals and molecules, whose runs had their own cutoff and k-meshes, with no correction. The electrons' responses are plain r²SCAN's. The spectrum is of independent electrons on a finer mesh, with the empty bands raised by HSE06's shift. Tauc's line is fitted where α is 100,000 to 400,000 per cm. The index is at 1550 nm, from that spectrum alone. The index leaves out the defects' absorption, below the Tauc gap or under 0.25 eV in r²SCAN. A nearly gapless cell's index can be a fifth from the others'.", "check_against_measurements": {"summary": "Against measurements on chalcogenide films and glasses, this method's mean error, and its root-mean-square error in a change, were: density 3% low and 4% (32 cases, and 1 with no value); Young's modulus 14% low and 20% (32 cases); index 7% high and 11% (18 cases); dielectric constant κ 4% high and 24% (8 cases, and 2 with no value); Tauc gap 22% low and 29% (27 cases). Over amorphous materials of all sorts, they were 1% high and 2% for 50 bond lengths, and 1% high and 13% for 53 coordination numbers. Between like materials the Tauc gap did no better than predicting no change. There were too few cases to judge dielectric constant κ. No formation energy or thermal conductivity was compared.", "properties": {"density": {"bar": "met", "least_change_taken_as_resolved": "10%"}, "Young's modulus": {"bar": "missed, with an error in a change of 20%, against a bar of 13% and 44% for predicting no change", "least_change_taken_as_resolved": "22%"}, "refractive index": {"bar": "missed, with an error in a change of 11%, against a bar of 3.5% and 22% for predicting no change", "least_change_taken_as_resolved": "13%"}, "mean bond length": {"bar": "missed, with an error in a change of 2.7% among films, against a bar of 2% and 22% for predicting no change", "least_change_taken_as_resolved": "4%"}, "mean coordination number": {"bar": "missed, with an error in a change of 13% (15% among films), against a bar of 10% and 69% for predicting no change", "least_change_taken_as_resolved": "17%"}}, "failed": {"Tauc gap, between like materials": "an error in a change of 29%, against a bar of 9% and 24% for predicting no change"}}, "atoms_in_the_cell": {"As": 46, "Se": 56}, "density_g_per_cm3": 4.449, "youngs_modulus_gpa": 16.568, "mean_coordination": 2.451, "mean_bond_length_angstrom": 2.438, "formation_energy_ev_per_atom": -0.031, "static_dielectric_constant": 10.64, "refractive_index": 2.907, "tauc_gap_ev": 1.504, "bulk_modulus_gpa": 15.026, "shear_modulus_gpa": 6.294, "electronic_dielectric_constant": 8.078, "hse06_gap_between_levels_at_gamma_ev": 1.634, "failures": [], "structure_from_the_learned_potential": {"cubic_cell_side_angstrom": 14.312, "positions_angstrom": {"As": [[8.549, 11.015, 4.145], [9.012, 10.673, 11.133], [6.835, 13.861, 2.474], [7.194, 7.38, 0.621], [2.922, 1.219, 12.117], [3.498, 10.303, 9.651], [10.908, 4.592, 3.052], [11.86, 13.859, 9.921], [13.565, 1.685, 5.846], [5.936, 11.941, 6.454], [8.847, 7.676, 7.066], [13.935, 6.331, 1.289], [5.418, 4.022, 11.762], [13.114, 13.303, 14.072], [5.97, 2.436, 4.197], [10.254, 7.862, 3.834], [5.402, 13.38, 9.793], [7.278, 5.741, 6.802], [0.036, 2.618, 8.03], [2.687, 7.337, 1.685], [13.171, 12.67, 6.1], [10.099, 12.535, 12.353], [10.393, 0.524, 6.927], [4.617, 5.736, 13.495], [5.484, 8.207, 6.127], [10.677, 1.657, 1.778], [13.6, 8.425, 2.581], [7.125, 2.321, 7.811], [11.357, 7.974, 10.997], [9.975, 6.217, 9.852], [1.234, 11.108, 9.019], [7.558, 1.946, 13.859], [5.25, 6.849, 3.965], [1.412, 11.061, 0.893], [5.022, 11.944, 0.128], [0.343, 3.867, 12.727], [3.56, 1.308, 1.631], [1.798, 4.181, 5.8], [0.793, 14.112, 2.928], [4.894, 7.235, 9.501], [1.28, 10.358, 6.679], [8.265, 12.769, 13.996], [13.886, 5.711, 11.209], [9.084, 11.889, 7.953], [2.137, 8.945, 11.261], [12.487, 2.814, 11.965]], "Se": [[1.203, 1.482, 1.193], [12.259, 6.572, 12.752], [4.506, 1.3, 10.288], [4.457, 10.277, 5.466], [5.88, 11.68, 2.403], [5.258, 2.975, 6.43], [1.928, 3.16, 11.065], [5.748, 7.791, 13.008], [5.349, 0.087, 4.294], [3.691, 7.179, 7.367], [9.0, 13.269, 3.445], [0.917, 12.437, 13.269], [1.104, 7.599, 14.156], [11.259, 2.401, 5.694], [6.958, 10.653, 8.24], [1.534, 5.302, 2.307], [12.395, 4.227, 9.978], [8.182, 7.829, 9.359], [2.564, 12.559, 2.38], [6.238, 5.205, 0.947], [1.546, 8.729, 3.348], [12.227, 3.508, 1.356], [0.068, 3.337, 4.333], [8.809, 4.015, 7.327], [0.368, 8.936, 9.623], [13.165, 12.894, 2.162], [10.947, 6.639, 7.669], [10.381, 1.346, 9.204], [9.911, 1.305, 13.818], [13.639, 13.763, 8.25], [11.72, 11.357, 13.66], [2.991, 6.7, 10.868], [3.479, 10.064, 0.081], [6.919, 10.802, 13.445], [10.223, 10.004, 2.699], [7.285, 5.59, 4.382], [0.281, 4.947, 7.526], [4.239, 13.188, 7.679], [13.506, 0.791, 11.201], [10.635, 10.63, 9.318], [5.695, 4.96, 9.559], [8.983, 3.166, 2.588], [4.2, 2.438, 13.865], [12.554, 7.42, 4.504], [10.267, 6.577, 1.791], [13.171, 10.307, 6.602], [3.925, 3.221, 3.13], [6.986, 14.249, 12.586], [7.77, 3.612, 12.105], [3.968, 12.059, 11.216], [1.234, 12.604, 5.717], [9.64, 8.752, 12.473], [2.231, 2.166, 7.069], [8.045, 0.624, 6.335], [10.133, 10.982, 5.992], [6.227, 8.551, 2.582]]}}, "structure_relaxed_by_dft": {"cubic_cell_side_angstrom": 14.32, "positions_angstrom": {"As": [[8.588, 11.082, 4.115], [9.046, 10.664, 11.101], [6.805, 13.903, 2.495], [7.086, 7.335, 0.529], [2.954, 1.233, 12.276], [3.641, 10.236, 9.73], [10.665, 4.685, 3.051], [11.859, 13.98, 9.945], [13.576, 1.602, 5.788], [6.012, 11.963, 6.518], [8.999, 7.692, 7.117], [13.937, 6.287, 1.226], [5.523, 4.009, 11.763], [13.095, 13.337, 14.076], [5.97, 2.404, 4.327], [10.081, 7.918, 3.716], [5.276, 13.344, 9.953], [7.336, 5.815, 6.839], [0.013, 2.555, 8.017], [2.63, 7.391, 1.762], [13.18, 12.546, 6.186], [10.087, 12.568, 12.333], [10.406, 0.533, 6.912], [4.48, 5.784, 13.263], [5.54, 8.262, 6.072], [10.632, 1.621, 1.877], [13.468, 8.402, 2.533], [7.235, 2.352, 7.855], [11.402, 7.936, 11.122], [10.093, 6.144, 9.924], [1.441, 11.025, 8.89], [7.667, 2.016, 13.899], [5.257, 6.922, 3.915], [1.388, 11.109, 0.877], [4.966, 11.997, 0.118], [0.278, 3.829, 12.908], [3.595, 1.325, 1.677], [1.881, 4.006, 5.796], [0.817, 14.137, 2.905], [4.981, 7.144, 9.405], [1.383, 10.277, 6.536], [8.187, 12.819, 13.903], [14.024, 5.842, 11.493], [9.139, 11.825, 7.907], [2.212, 8.872, 11.273], [12.413, 2.95, 11.92]], "Se": [[1.252, 1.484, 1.139], [12.208, 6.529, 12.941], [4.333, 1.239, 10.272], [4.502, 10.332, 5.453], [5.983, 11.665, 2.314], [5.252, 2.879, 6.578], [1.897, 3.158, 11.238], [5.696, 7.812, 12.87], [5.345, 0.033, 4.339], [3.769, 7.154, 7.286], [9.005, 13.352, 3.44], [0.895, 12.49, 13.263], [1.1, 7.634, 14.168], [11.258, 2.327, 5.578], [7.021, 10.618, 8.262], [1.53, 5.337, 2.325], [12.674, 4.479, 9.984], [8.248, 7.739, 9.404], [2.596, 12.574, 2.355], [5.892, 5.322, 0.958], [1.358, 8.766, 3.376], [12.166, 3.512, 1.57], [0.052, 3.313, 4.334], [8.858, 4.056, 7.207], [0.386, 8.982, 9.686], [13.215, 12.894, 2.151], [11.083, 6.622, 7.759], [10.427, 1.479, 9.153], [9.994, 1.267, 13.879], [13.654, 13.742, 8.319], [11.689, 11.397, 13.67], [3.041, 6.637, 10.743], [3.471, 10.109, 0.089], [6.778, 10.955, 13.194], [10.189, 10.066, 2.609], [7.148, 5.481, 4.413], [0.431, 4.878, 7.524], [4.264, 13.118, 7.75], [13.498, 0.957, 11.206], [10.686, 10.579, 9.302], [5.647, 4.798, 9.497], [8.862, 3.126, 2.502], [4.329, 2.451, 13.943], [12.355, 7.411, 4.429], [10.105, 6.601, 1.679], [13.271, 10.2, 6.702], [3.936, 3.206, 3.214], [7.109, 0.113, 12.452], [7.879, 3.801, 12.263], [3.687, 12.102, 11.274], [1.224, 12.593, 5.741], [9.632, 8.772, 12.498], [2.172, 1.952, 7.041], [8.06, 0.669, 6.318], [10.187, 10.897, 5.933], [6.382, 8.573, 2.572]]}}, "run_times": ["melt and quench on a learned NEP in LAMMPS, and an anneal on PET-MAD-S 1.6, 6 runs (98 to 102 atoms): 1,092 to 1,535 s each on 4 vCPUs (AMD EPYC).", "r²SCAN+rVV10 relaxation in VASP, 6 runs (98 to 102 atoms): 554 to 2,174 s each on 16 vCPUs (AMD EPYC, Intel Xeon).", "r²SCAN response to a field in VASP, 4 runs (98 to 102 atoms): 1,520 to 2,463 s each on 16 vCPUs (AMD EPYC).", "r²SCAN+rVV10 force constants in VASP, 4 runs (98 to 102 atoms): 531 to 682 s each on 16 vCPUs (AMD EPYC).", "r²SCAN+rVV10 elastic constants in VASP, 6 runs (98 to 102 atoms): 700 to 1,324 s each on 16 vCPUs (AMD EPYC, Intel Xeon).", "HSE06 levels in VASP, 4 runs (98 to 102 atoms): 207 to 293 s each on 16 vCPUs (AMD EPYC, Intel Xeon).", "r²SCAN optical spectrum in VASP, 4 runs (98 to 102 atoms): 321 to 637 s each on 16 vCPUs (AMD EPYC)."]}